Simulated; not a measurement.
{"formula": "LaAgSn", "space_group": "P6_3/mmc", "property": "band gap", "method": {"name": "HSE06, without phonons or spin–orbit coupling", "program": "dft", "known_error": "In our tests HSE06 closed several narrow gaps, of up to 0.3 eV, and an optical one of 0.75 eV. A zero can also be false where the real crystal has a lower symmetry."}, "caution": "The crystal's structure or ground state is in some doubt; see the notes after the results.", "values": {"band_gap_eV": 0.0, "band_gap_with_spin_orbit_eV": null}, "structure": {"cell": {"a": 4.78, "c": 8.254}, "sites": [["La", "2a", 0, 0, 0], ["Ag", "2c", "1/3", "2/3", 0.25], ["Sn", "2d", "1/3", "2/3", 0.75]], "relaxed_in": "r²SCAN", "starting_structure": "a guess, made by putting other elements into another crystal's structure, and relaxing or resizing it with learned potentials"}, "ground_state": {"method": "r²SCAN", "program": "dft", "energy_above_hull_meV_per_atom": 14, "band_gap_eV": 0.0, "band_gap_with_spin_orbit_eV": 0.0, "magnetic_order": "none"}, "notes_on_the_results": {"notes": ["HSE06 with spin–orbit coupling wasn't run, since so plain a metal would have no gap with it either.", "The remaining notes are on the crystal's structure and ground state.", "The crystal lies 14 meV per atom above another structure of this formula, one built by analogy with a form of PrAgSn, in space group P6_3mc."]}, "run_times": {"this_property": ["HSE06 single point (6 atoms, 144 k-points): 18 s on 16 vCPUs (AMD EPYC)."]}}